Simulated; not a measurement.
{"formula": "Nb4ZnB", "space_group": "P4/mcc", "property": "relaxed structure and formation energy", "method": {"name": "r²SCAN", "program": "dft", "known_error": "On alloys and other crystals with few anions or none in our tests, it missed measured formation enthalpies by 0.05 eV per atom and volumes by 1.5% on average. Its competing phases and elements may have used any of our builds. Put on one zero, their energies agreed within 0.13 meV per atom in nine of ten, but about one magnetic run in fifty ended in another state."}, "notes": ["A learned potential took the relaxation's first steps, and DFT finished it. No distortion of lower symmetry was looked for, except any that an order of spins or orbitals brings, so the crystal may be unstable against one.", "The hull is built from a list of measured and predicted phases of these elements, in the same method. Most of those were relaxed by a learned potential and then loosely by DFT, which in a few left the potential's cell as it was.", "In our tests the cohesive energies of 22 transition metals missed by 0.4 eV per atom on average, and a compound carries its elements' errors in proportion.", "The states at the Fermi level are averaged over about 0.1 eV.", "The formation energy is relative to bcc Nb, hcp Zn and α-rhombohedral B.", "Our list of phases has no other structure of this formula, so none was compared."], "structure": {"cell": {"a": 6.026, "c": 5.042}, "sites": [["Nb", "8m", 0.1823, 0.3635, 0], ["Zn", "2a", 0, 0, 0.25], ["B", "2c", 0.5, 0.5, 0.25]], "relaxed_in": "r²SCAN", "before_relaxation": {"source": "a calculated one from the Alexandria database", "space_group": "P4/mcc", "cell": {"a": 6.051, "c": 5.09}, "sites": [["Nb", "8m", 0.1834, 0.3651, 0], ["Zn", "2a", 0, 0, 0.25], ["B", "2c", 0.5, 0.5, 0.25]]}}, "values": {"formation_energy_eV_per_atom": -0.309, "energy_above_hull_meV_per_atom": 51, "cohesive_energy_eV_per_atom": 5.87, "band_gap_eV": 0.0, "states_at_fermi_level_per_eV_per_atom": 0.71, "unenhanced_sommerfeld_coefficient_mJ_per_K2_per_mol_of_atoms": 1.68, "density_g_per_cm3": 8.12, "volume_Å3_per_atom": 15.26, "magnetic_order": "none", "dimensions_of_bonding": 3, "is_polar": false, "nearest_neighbours_Å": {"Nb–B": 2.44, "Zn–Zn": 2.52}, "neighbours": {"Nb": "2 B at 2.44 Å (62° apart), 11 Nb at 2.74 to 3.47 Å and 2 Zn at 2.76 Å", "Zn": "2 Zn at 2.52 Å and 8 Nb at 2.76 Å", "B": "8 Nb at 2.44 Å [BNb₈ square antiprism]"}, "lowest_mixture_of_other_formulas": [{"formula": "Nb3B2", "space_group": "P4/mbm", "share_of_atoms": 0.417, "formation_energy_eV_per_atom": -0.713, "structure_is_from": "the Materials Project"}, {"formula": "Nb6Zn7", "space_group": "R-3m", "share_of_atoms": 0.309, "formation_energy_eV_per_atom": -0.204, "structure_is_from": "the Materials Project"}, {"formula": "Nb", "share_of_atoms": 0.274}], "energy_above_that_mixture_meV_per_atom": 51}, "notes_on_the_results": {"notes": ["No lower state came from starting with parallel or opposed spins."]}, "run_times": {"relaxation_and_ground_state": ["The learned potential PET-MAD, first guess at the structure, which DFT may not use (12 atoms): 14 s on 4 vCPUs (AMD EPYC).", "r²SCAN single point, 10 runs (12 atoms): from 9 s (160 k-points, light settings) to 23 s (160 k-points, spin-polarised, light settings) on 4 vCPUs (AMD EPYC), summing to 2.8 min.", "r²SCAN single point, 2 runs (24 atoms, 80 k-points, spin-polarised, light settings): 9 to 10 s each on 16 vCPUs (AMD EPYC).", "r²SCAN relaxation (12 atoms, 200 k-points, 6 steps): 9 s on 16 vCPUs (AMD EPYC).", "r²SCAN single point with band energies (12 atoms, 250 k-points, bands at 138 k-points): 10 s on 16 vCPUs (AMD EPYC).", "Together these used 22 vCPU-minutes."]}}